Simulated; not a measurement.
{"material": "amorphous SiO₂/largely crystalline HfO₂ with an oxide layer of Ga", "family": "dipole layers between amorphous silica and largely crystalline hafnia", "design": {"dopant": "Ga", "codopant": null, "share": 50}, "added_cations_1e14_per_cm2": {"Ga": 7.26}, "method": "Learned potentials made this structure. NEP89 quenched the two films, and PET-MAD relaxed them, and then, with every mass set to 25 u, melted the middle of the stack at 5000 K, held it at 3200 K for 4.5 ps, cooled it to 1400 K in 9 ps and then to 100 K, and relaxed it. r²SCAN at 500 eV (PAW, Γ point, dipole correction) then relaxed it for up to 12 steps, towards 0.12 eV/Å. Atoms tagged 0 stayed where the potentials put them, and those tagged 2 moved as one body. The undoped stacks' and crystalline oxides' values were calculated beforehand in the DFT code, with the same PAW files. A threshold shift is the vacuum step of a blank, which is the same stack with a layer of HfO₂, less this stack's.", "check_against_measurements": "This method missed its check: for six elements, differences between mean shifts were 0.32 V off, where 0.25 was allowed and predicting no change gives 0.44. That supports a large change's direction, and not its size. The other quantities are unchecked. No measured shift was compared for Ga.", "limits": "There is no silicon channel, gate metal or fixed charge, and the layer was put at the interface by hand. The potentials have no explicit long-range electrostatics. PET-MAD's energies favour large dipoles more than r²SCAN's do, so it probably exaggerates differences between layers. The slab's free faces can set its gap. The melt's height is fixed by an assumed volume for each oxide, which the added thickness mostly repeats.", "note": "This is one small glass. Its step scatters from glass to glass by 0.6 to 1.2 V, depending on the layer, so only the mean of many is a prediction. A state's shares are as the DFT code divides it among the atoms, and another division would give other shares.", "zero_of_the_shifts": "The blank only adds HfO₂ to HfO₂, which should shift nothing, yet its vacuum step lies 0.26 ± 0.05 V from that of the stack with no layer, for an unknown cause. So the zero of these shifts is unsure by about that much, and those from the blank were mostly more negative than the measured ones.", "threshold_shift_of_all_cells_V": {"mean": 0.137, "standard_error": 0.067, "cells": 128, "mean_from_the_stack_with_no_layer": 0.402}, "r2SCAN": {"vacuum_step_hafnia_less_silica_eV": -1.144, "slab_gap_eV": 3.943, "highest_filled_state_shares": {"Si": 0.0, "O": 0.95, "Hf": 0.05, "Ga": 0.0}, "lowest_empty_state_shares": {"Si": 0.03, "O": 0.58, "Hf": 0.06, "Ga": 0.32}, "threshold_shift_V": -0.634, "largest_force_left_eV_per_angstrom": 0.089, "dopants": {"Ga": {"effective_coordination_number": 4.15, "oxygen_bond_angstrom": 1.872, "share_of_its_oxygens_on_Si": 0.22, "share_of_its_oxygens_on_Hf": 0.7}}, "Si_O_Si_bridges": 45, "oxygens_on_one_Si": 6, "O_O_bonds": 0}, "structure_from_the_learned_potentials": {"cell_angstrom": [10.5, 10.5, 29.0], "elements": "Si O O Si O O O O O O O O O O Si O O O O Si O Si O Si O O O Si O O Si O Si Si O O O O O Si O O Si Si Si Si Si O O O O O O Si Si O O O Si Si Si Si O O O O O O Si Si O O O O O Hf O O Hf Hf O O O Hf Hf O Hf O Hf O O Hf O O O O O O O O O O Hf Hf O Hf O Hf Hf Hf O O Hf O O O O O O O O Hf O O O O O O Hf O O Hf O Hf Hf O Hf O Hf Hf Hf O O O Ga O Ga O Ga Ga O O Ga O O O O O O O Ga Ga Ga O", "tags": "01100000110010110111111101010010011001101110101111100110110000110000011012222112121222122211122222122121112111112111221112112121122211112221212211111111111111111111", "positions_angstrom": [[5.218, 5.362, 8.174], [2.722, 4.867, 12.592], [8.272, 3.798, 9.415], [4.324, 3.213, 6.285], [1.137, 1.319, 6.1], [6.629, 0.207, 6.303], [0.399, 10.289, 8.255], [4.559, 6.758, 7.615], [2.961, 4.413, 10.019], [4.902, 9.511, 13.549], [2.836, 3.386, 5.643], [2.194, 7.564, 6.83], [0.858, 8.587, 10.332], [7.838, 1.337, 8.42], [1.749, 3.38, 9.557], [9.239, 6.203, 10.181], [4.456, 1.588, 6.413], [8.863, 8.81, 9.746], [9.463, 8.149, 12.1], [8.767, 2.7, 12.542], [7.137, 7.145, 11.342], [4.692, 9.526, 9.508], [4.509, 10.12, 10.962], [5.916, 2.679, 11.876], [0.028, 6.51, 5.682], [0.432, 0.068, 11.868], [10.154, 7.907, 7.836], [0.408, 8.932, 11.892], [5.563, 3.87, 5.409], [4.366, 4.037, 7.707], [1.559, 1.25, 11.96], [4.326, 9.26, 6.462], [7.028, 4.199, 6.11], [9.473, 4.873, 9.293], [9.38, 6.345, 14.76], [3.38, 8.829, 8.827], [7.637, 2.713, 6.319], [5.682, 8.251, 9.676], [4.937, 3.935, 11.773], [1.472, 2.885, 6.379], [1.216, 8.375, 13.179], [1.049, 0.943, 15.366], [8.624, 7.568, 10.816], [0.607, 7.782, 6.512], [3.746, 4.944, 11.366], [0.201, 0.11, 6.633], [0.199, 1.984, 14.441], [5.74, 5.555, 9.667], [1.132, 2.303, 13.13], [5.238, 1.465, 12.666], [0.098, 3.352, 15.364], [1.792, 2.91, 7.971], [9.182, 0.542, 6.322], [5.72, 6.911, 10.582], [7.87, 2.273, 9.768], [9.522, 5.233, 7.732], [6.366, 2.23, 10.378], [1.8, 2.073, 10.567], [10.381, 8.952, 9.068], [7.81, 1.194, 6.818], [5.103, 0.162, 6.855], [3.623, 8.076, 7.401], [0.363, 4.182, 9.762], [8.861, 1.952, 11.066], [5.194, 0.178, 8.462], [0.514, 9.245, 5.798], [6.644, 5.122, 7.406], [0.252, 3.848, 5.906], [9.777, 5.136, 6.144], [4.394, 0.102, 12.499], [2.835, 0.508, 12.602], [8.309, 4.967, 5.423], [7.128, 7.152, 19.471], [5.403, 8.473, 21.767], [5.404, 5.754, 21.582], [1.906, 7.009, 23.164], [1.905, 5.755, 21.582], [1.87, 9.942, 17.844], [8.877, 6.013, 19.467], [5.401, 1.753, 23.156], [0.004, 7.172, 19.673], [3.651, 0.46, 23.52], [3.458, 8.412, 16.133], [7.152, 9.591, 22.053], [0.153, 4.346, 22.07], [1.9, 3.228, 21.774], [3.617, 8.454, 18.272], [7.15, 2.901, 23.59], [8.9, 1.753, 23.158], [8.903, 3.232, 21.777], [3.581, 0.331, 15.661], [3.131, 5.082, 14.48], [5.809, 1.782, 17.676], [7.152, 8.155, 23.586], [1.896, 0.505, 21.569], [8.907, 5.76, 21.588], [8.9, 0.506, 21.569], [1.905, 8.475, 21.766], [1.954, 4.62, 18.035], [0.151, 2.9, 23.591], [5.401, 0.502, 21.568], [3.332, 3.411, 15.404], [3.653, 4.343, 22.062], [1.972, 0.745, 19.429], [0.108, 4.576, 19.906], [5.34, 5.845, 19.454], [3.654, 8.157, 23.585], [1.861, 6.019, 19.507], [7.004, 3.219, 18.163], [8.901, 0.834, 19.432], [8.882, 7.424, 17.616], [3.565, 4.647, 20.018], [5.404, 7.007, 23.165], [4.668, 6.168, 14.78], [3.666, 7.097, 19.782], [3.568, 9.859, 19.882], [7.15, 0.459, 23.525], [3.656, 5.712, 23.537], [5.14, 7.04, 17.797], [7.157, 1.936, 19.77], [0.494, 8.671, 15.977], [3.654, 9.592, 22.049], [7.203, 4.621, 19.792], [2.026, 2.175, 17.697], [7.154, 5.712, 23.543], [3.714, 1.895, 19.529], [8.904, 8.478, 21.775], [1.824, 7.43, 18.05], [0.117, 8.617, 18.178], [5.403, 3.228, 21.771], [0.161, 5.713, 23.546], [1.9, 1.753, 23.157], [7.035, 5.302, 16.489], [5.445, 0.728, 19.377], [7.153, 8.693, 18.116], [7.163, 9.89, 19.857], [0.155, 9.594, 22.051], [0.148, 0.459, 23.526], [8.906, 7.01, 23.171], [0.226, 3.386, 18.176], [7.153, 4.346, 22.068], [9.378, 4.917, 17.743], [3.651, 2.901, 23.586], [0.158, 8.156, 23.584], [2.052, 9.706, 15.919], [9.602, 4.093, 12.69], [3.469, 3.475, 18.518], [0.194, 9.873, 19.85], [5.774, 6.596, 16.091], [10.306, 4.784, 14.189], [6.431, 8.41, 15.991], [1.298, 5.85, 14.708], [0.424, 7.507, 14.579], [0.255, 1.899, 19.574], [5.133, 4.27, 18.134], [9.243, 1.684, 13.768], [4.361, 6.497, 11.401], [8.893, 2.346, 17.92], [5.34, 9.672, 18.042], [8.858, 9.904, 17.969], [8.685, 6.014, 16.408], [4.881, 9.348, 15.351], [2.685, 1.873, 15.959], [7.213, 3.096, 12.746]]}, "structure_after_r2SCAN": {"cell_angstrom": [10.5, 10.5, 29.0], "elements": "Si O O Si O O O O O O O O O O Si O O O O Si O Si O Si O O O Si O O Si O Si Si O O O O O Si O O Si Si Si Si Si O O O O O O Si Si O O O Si Si Si Si O O O O O O Si Si O O O O O Hf O O Hf Hf O O O Hf Hf O Hf O Hf O O Hf O O O O O O O O O O Hf Hf O Hf O Hf Hf Hf O O Hf O O O O O O O O Hf O O O O O O Hf O O Hf O Hf Hf O Hf O Hf Hf Hf O O O Ga O Ga O Ga Ga O O Ga O O O O O O O Ga Ga Ga O", "tags": "01100000110010110111111101010010011001101110101111100110110000110000011012222112121222122211122222122121112111112111221112112121122211112221212211111111111111111111", "positions_angstrom": [[5.218, 5.362, 8.174], [2.392, 5.088, 12.372], [8.162, 3.842, 9.384], [4.324, 3.213, 6.285], [1.137, 1.319, 6.1], [6.629, 0.207, 6.303], [0.399, 10.289, 8.255], [4.559, 6.758, 7.615], [2.834, 4.582, 9.865], [4.625, 9.595, 13.451], [2.836, 3.386, 5.643], [2.194, 7.564, 6.83], [0.853, 8.616, 10.346], [7.838, 1.337, 8.42], [1.68, 3.458, 9.51], [9.187, 6.216, 10.17], [4.456, 1.588, 6.413], [8.869, 8.817, 9.77], [9.465, 8.139, 12.114], [8.448, 2.778, 12.43], [7.103, 7.166, 11.363], [4.642, 9.571, 9.516], [4.245, 10.216, 10.894], [5.647, 2.776, 11.732], [0.028, 6.51, 5.682], [0.249, 0.19, 11.707], [10.154, 7.907, 7.836], [0.352, 9.069, 11.855], [5.563, 3.87, 5.409], [4.366, 4.037, 7.707], [1.354, 1.391, 11.895], [4.326, 9.26, 6.462], [7.028, 4.199, 6.11], [9.394, 4.879, 9.284], [8.833, 6.448, 14.478], [3.38, 8.829, 8.827], [7.637, 2.713, 6.319], [5.682, 8.353, 9.755], [4.618, 3.988, 11.692], [1.472, 2.885, 6.379], [1.072, 8.674, 13.251], [0.624, 1.02, 15.173], [8.587, 7.57, 10.821], [0.607, 7.782, 6.512], [3.537, 5.094, 11.258], [0.201, 0.11, 6.633], [-0.179, 2.1, 14.296], [5.748, 5.617, 9.659], [0.792, 2.434, 13.013], [5.046, 1.536, 12.537], [-0.346, 3.456, 15.247], [1.792, 2.91, 7.971], [9.182, 0.542, 6.322], [5.682, 6.963, 10.582], [7.693, 2.33, 9.705], [9.522, 5.233, 7.732], [6.15, 2.37, 10.229], [1.759, 2.186, 10.54], [10.381, 8.952, 9.068], [7.81, 1.194, 6.818], [5.103, 0.162, 6.855], [3.623, 8.076, 7.401], [0.256, 4.161, 9.752], [8.594, 1.949, 11.023], [5.194, 0.178, 8.462], [0.514, 9.245, 5.798], [6.644, 5.122, 7.406], [0.252, 3.848, 5.906], [9.777, 5.136, 6.144], [4.147, 0.206, 12.425], [2.606, 0.667, 12.587], [8.309, 4.967, 5.423], [6.491, 7.281, 19.138], [4.749, 8.624, 21.42], [4.75, 5.905, 21.235], [1.252, 7.16, 22.817], [1.251, 5.906, 21.235], [1.278, 10.064, 17.506], [8.26, 6.135, 19.124], [4.747, 1.904, 22.809], [-0.644, 7.326, 19.353], [2.997, 0.611, 23.173], [2.852, 8.465, 15.815], [6.498, 9.742, 21.706], [-0.501, 4.497, 21.723], [1.246, 3.379, 21.427], [2.965, 8.572, 17.957], [6.495, 3.051, 23.243], [8.246, 1.904, 22.811], [8.248, 3.382, 21.43], [3.112, 0.381, 15.429], [2.622, 5.217, 14.289], [5.073, 1.942, 17.326], [6.498, 8.306, 23.239], [1.242, 0.656, 21.222], [8.253, 5.91, 21.241], [8.245, 0.657, 21.222], [1.251, 8.626, 21.419], [1.339, 4.763, 17.689], [-0.504, 3.051, 23.244], [4.747, 0.653, 21.221], [2.83, 3.511, 15.132], [2.998, 4.494, 21.716], [1.344, 0.877, 19.088], [-0.533, 4.709, 19.558], [4.694, 5.983, 19.132], [3.0, 8.308, 23.238], [1.2, 6.15, 19.168], [6.317, 3.365, 17.79], [8.258, 1.021, 19.078], [8.255, 7.582, 17.309], [2.915, 4.788, 19.682], [4.75, 7.158, 22.818], [4.209, 6.224, 14.493], [3.011, 7.235, 19.469], [2.954, 9.997, 19.536], [6.495, 0.61, 23.178], [3.002, 5.863, 23.19], [4.459, 7.138, 17.483], [6.482, 2.074, 19.388], [-0.142, 8.814, 15.69], [3.0, 9.742, 21.702], [6.567, 4.752, 19.428], [1.507, 2.309, 17.394], [6.5, 5.863, 23.196], [3.086, 2.038, 19.275], [8.25, 8.629, 21.428], [1.178, 7.558, 17.727], [-0.505, 8.772, 17.853], [4.749, 3.378, 21.424], [-0.493, 5.864, 23.199], [1.245, 1.904, 22.81], [6.48, 5.366, 16.287], [4.787, 0.856, 19.024], [6.555, 8.829, 17.818], [6.497, 10.041, 19.523], [-0.5, 9.744, 21.704], [-0.506, 0.609, 23.179], [8.252, 7.161, 22.824], [-0.375, 3.53, 17.758], [6.498, 4.496, 21.721], [8.904, 5.132, 17.375], [2.996, 3.052, 23.239], [-0.496, 8.307, 23.237], [1.49, 9.779, 15.54], [9.296, 4.155, 12.534], [2.841, 3.598, 18.215], [-0.432, 10.032, 19.509], [5.22, 6.658, 15.866], [9.83, 4.899, 14.065], [5.922, 8.431, 15.773], [0.78, 6.013, 14.426], [-0.132, 7.651, 14.296], [-0.376, 2.035, 19.149], [4.473, 4.424, 17.798], [8.875, 1.765, 13.656], [4.264, 6.587, 11.306], [8.23, 2.55, 17.565], [4.71, 9.795, 17.642], [8.226, 10.078, 17.648], [8.084, 6.183, 16.106], [4.37, 9.427, 15.233], [2.323, 1.941, 15.745], [6.919, 3.242, 12.606]]}, "run_times": ["melt and quench of 2 cells with the learned potential PET-MAD, 64 runs (164 atoms): 2,658 to 6,344 s each on 4 vCPUs (AMD EPYC, Intel Xeon).", "r²SCAN relaxation, 128 runs (164 atoms): 89 to 1,094 s each on 16 vCPUs (AMD EPYC, Intel Xeon).", "HSE06 single point, 4 runs (164 atoms): 358 to 728 s each on 16 vCPUs (AMD EPYC, Intel Xeon)."]}